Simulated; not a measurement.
{"material": "amorphous SiO₂/largely crystalline HfO₂ with an oxide layer of 50% Ce and 50% Mg", "family": "dipole layers between amorphous silica and largely crystalline hafnia", "design": {"dopant": "Ce", "codopant": "Mg", "share": 50}, "added_cations_1e14_per_cm2": {"Ce": 3.63, "Mg": 3.63}, "method": "Learned potentials made this structure. NEP89 quenched the two films, and PET-MAD relaxed them, and then, with every mass set to 25 u, melted the middle of the stack at 5000 K, held it at 3200 K for 4.5 ps, cooled it to 1400 K in 9 ps and then to 100 K, and relaxed it. r²SCAN at 500 eV (PAW, Γ point, dipole correction) then relaxed it for up to 12 steps, towards 0.12 eV/Å. Atoms tagged 0 stayed where the potentials put them, and those tagged 2 moved as one body. The undoped stacks' and crystalline oxides' values were calculated beforehand in the DFT code, with the same PAW files. A threshold shift is the vacuum step of a blank, which is the same stack with a layer of HfO₂, less this stack's.", "check_against_measurements": "This method missed its check: for six elements, differences between mean shifts were 0.32 V off, where 0.25 was allowed and predicting no change gives 0.44. That supports a large change's direction, and not its size. The other quantities are unchecked. No measured shift was compared for Ce.", "limits": "There is no silicon channel, gate metal or fixed charge, and the layer was put at the interface by hand. The potentials have no explicit long-range electrostatics. PET-MAD's energies favour large dipoles more than r²SCAN's do, so it probably exaggerates differences between layers. The slab's free faces can set its gap. The melt's height is fixed by an assumed volume for each oxide, which the added thickness mostly repeats.", "note": "This is one small glass. Its step scatters from glass to glass by 0.6 to 1.2 V, depending on the layer, so only the mean of many is a prediction. A state's shares are as the DFT code divides it among the atoms, and another division would give other shares.", "zero_of_the_shifts": "The blank only adds HfO₂ to HfO₂, which should shift nothing, yet its vacuum step lies 0.26 ± 0.05 V from that of the stack with no layer, for an unknown cause. So the zero of these shifts is unsure by about that much, and those from the blank were mostly more negative than the measured ones.", "threshold_shift_of_all_cells_V": {"mean": -0.422, "standard_error": 0.064, "cells": 125, "mean_from_the_stack_with_no_layer": -0.147}, "r2SCAN": {"vacuum_step_hafnia_less_silica_eV": -1.538, "slab_gap_eV": 1.258, "highest_filled_state_shares": {"O": 0.94, "Si": 0.03, "Hf": 0.0, "Mg": 0.01, "Ce": 0.02}, "lowest_empty_state_shares": {"O": 0.04, "Si": 0.0, "Hf": 0.0, "Mg": 0.0, "Ce": 0.96}, "threshold_shift_V": -0.138, "largest_force_left_eV_per_angstrom": 0.261, "dopants": {"Ce": {"effective_coordination_number": 4.67, "oxygen_bond_angstrom": 2.203, "share_of_its_oxygens_on_Si": 0.37, "share_of_its_oxygens_on_Hf": 0.74}, "Mg": {"effective_coordination_number": 3.75, "oxygen_bond_angstrom": 1.964, "share_of_its_oxygens_on_Si": 0.43, "share_of_its_oxygens_on_Hf": 0.5}}, "Si_O_Si_bridges": 40, "oxygens_on_one_Si": 16, "O_O_bonds": 0}, "structure_from_the_learned_potentials": {"cell_angstrom": [10.5, 10.5, 29.0], "elements": "O O O O Si O O Si Si Si O O Si O O O O Si Si O O O O O Si Si O Si O O O O O Si Si Si O Si Si Si Si O O O O O O Si O O O O O O O O O O Si Si Si O O Si O O Si O O O Si O O O Hf O O Hf O O O Hf O O Hf O Hf Hf O O O O Hf Hf Hf O O O Hf Hf O O O O O O O Hf Hf Hf Hf O O Hf Hf O O O O Hf O O Hf Hf O Hf O Hf O O O Hf O O O O O O Hf O O O O O O O Mg Ce Ce O O Mg O Ce O O O Mg O O O O Ce Mg", "tags": "01001011111001110110111010011010100000000111001001101010000100000110111021211212122221222112111221122222221111111222111112112112121212122222121111111111111111111111", "positions_angstrom": [[6.782, 2.084, 7.58], [4.775, 6.353, 9.697], [2.41, 1.189, 8.378], [6.141, 0.869, 5.341], [1.003, 8.337, 16.295], [6.708, 7.78, 6.609], [4.909, 7.543, 12.084], [10.376, 2.007, 11.02], [10.476, 4.965, 9.879], [5.001, 1.023, 13.618], [7.371, 8.245, 14.726], [4.824, 8.987, 5.462], [7.979, 6.825, 7.027], [5.676, 0.174, 12.357], [4.076, 3.815, 10.226], [10.238, 3.375, 10.192], [10.348, 5.186, 8.262], [2.364, 0.463, 9.823], [5.491, 7.501, 10.569], [9.706, 1.882, 7.983], [1.331, 1.214, 10.866], [6.558, 6.07, 13.462], [9.084, 5.721, 10.358], [5.014, 4.557, 7.778], [5.205, 0.008, 10.836], [10.426, 5.354, 6.647], [1.465, 5.712, 6.195], [10.167, 8.261, 12.314], [2.056, 9.411, 9.46], [2.702, 5.34, 8.473], [1.986, 9.308, 15.393], [10.083, 3.88, 6.091], [10.167, 2.314, 12.577], [9.359, 0.531, 8.817], [7.016, 2.098, 5.968], [4.957, 0.007, 6.069], [5.346, 5.989, 5.519], [6.513, 0.741, 8.438], [1.21, 9.049, 8.101], [5.143, 7.518, 6.129], [9.977, 2.309, 6.437], [7.088, 7.287, 10.573], [9.577, 8.269, 10.764], [1.208, 7.852, 12.539], [9.336, 6.486, 6.152], [7.905, 10.429, 8.456], [3.654, 0.458, 10.76], [2.366, 6.455, 7.346], [0.948, 1.643, 6.102], [5.299, 9.054, 10.125], [6.044, 1.059, 9.933], [7.331, 5.355, 7.216], [1.861, 6.958, 16.192], [8.602, 1.874, 5.628], [0.518, 3.751, 17.297], [1.222, 7.476, 7.891], [6.362, 3.542, 5.568], [3.753, 7.246, 6.992], [2.174, 0.802, 6.782], [4.962, 6.53, 13.35], [5.979, 4.816, 6.497], [10.334, 9.829, 8.376], [5.356, 10.391, 7.666], [4.13, 4.898, 9.094], [1.809, 9.721, 6.754], [3.869, 5.378, 12.985], [7.867, 6.874, 14.082], [3.577, 0.885, 5.961], [9.352, 0.935, 10.372], [1.262, 1.506, 14.885], [8.581, 7.228, 9.974], [8.545, 7.534, 8.347], [7.534, 5.502, 21.833], [9.263, 4.103, 19.261], [2.282, 6.621, 22.129], [5.84, 6.857, 19.968], [2.175, 4.056, 19.475], [9.284, 1.369, 22.131], [9.534, 9.314, 19.645], [7.532, 8.028, 21.641], [9.085, 7.164, 13.012], [4.032, 4.037, 23.229], [4.024, 2.78, 21.646], [5.783, 7.993, 23.592], [2.282, 1.372, 22.131], [1.09, 9.054, 17.788], [5.784, 6.619, 22.124], [4.032, 9.286, 23.227], [2.285, 5.187, 23.659], [7.577, 7.331, 17.702], [3.83, 9.521, 17.78], [0.529, 8.027, 21.643], [7.689, 8.292, 19.575], [10.454, 2.046, 16.185], [4.007, 2.981, 19.501], [5.786, 5.185, 23.653], [0.53, 2.778, 21.648], [4.199, 4.339, 17.866], [2.295, 0.221, 18.517], [5.784, 1.37, 22.129], [9.283, 2.742, 23.601], [2.28, 7.994, 23.599], [5.782, 10.434, 23.656], [2.284, 10.436, 23.657], [4.032, 0.255, 21.837], [7.532, 2.777, 21.645], [5.767, 4.159, 19.802], [5.731, 5.618, 18.373], [7.469, 3.018, 19.438], [0.433, 2.962, 19.437], [4.012, 8.182, 19.513], [4.557, 7.324, 14.71], [9.024, 3.116, 15.348], [0.532, 9.283, 23.228], [7.533, 9.282, 23.226], [9.284, 10.432, 23.658], [0.334, 6.443, 18.184], [3.931, 1.497, 18.101], [5.956, 9.783, 16.376], [5.717, 0.306, 18.256], [9.19, 6.89, 20.044], [7.533, 0.253, 21.839], [8.045, 9.082, 16.371], [4.188, 8.946, 15.745], [9.282, 7.991, 23.595], [0.506, 7.97, 19.566], [2.244, 1.617, 20.02], [7.534, 4.036, 23.226], [2.337, 9.387, 19.943], [9.282, 5.185, 23.655], [8.566, 5.788, 15.084], [0.533, 4.034, 23.232], [0.528, 1.293, 18.075], [5.782, 2.745, 23.597], [9.006, 0.52, 16.327], [0.533, 0.251, 21.838], [0.535, 5.5, 21.839], [2.282, 2.744, 23.603], [9.285, 6.619, 22.126], [4.024, 8.03, 21.643], [7.267, 4.518, 17.708], [4.032, 5.504, 21.838], [5.769, 1.611, 19.986], [2.369, 6.832, 19.891], [3.842, 2.008, 13.072], [1.15, 5.42, 10.84], [7.447, 1.929, 15.832], [2.325, 5.525, 17.756], [1.661, 0.083, 13.445], [7.634, 9.878, 18.248], [9.185, 1.709, 19.974], [3.958, 3.622, 12.086], [4.252, 6.961, 17.848], [9.621, 4.316, 13.412], [9.905, 8.257, 16.037], [7.063, 1.885, 17.801], [10.228, 9.776, 12.978], [9.267, 0.381, 18.55], [6.126, 1.654, 14.534], [4.06, 10.332, 14.345], [0.851, 4.91, 13.76], [5.693, 9.356, 19.668], [9.145, 5.437, 17.316], [1.964, 6.072, 12.459]]}, "structure_after_r2SCAN": {"cell_angstrom": [10.5, 10.5, 29.0], "elements": "O O O O Si O O Si Si Si O O Si O O O O Si Si O O O O O Si Si O Si O O O O O Si Si Si O Si Si Si Si O O O O O O Si O O O O O O O O O O Si Si Si O O Si O O Si O O O Si O O O Hf O O Hf O O O Hf O O Hf O Hf Hf O O O O Hf Hf Hf O O O Hf Hf O O O O O O O Hf Hf Hf Hf O O Hf Hf O O O O Hf O O Hf Hf O Hf O Hf O O O Hf O O O O O O Hf O O O O O O O Mg Ce Ce O O Mg O Ce O O O Mg O O O O Ce Mg", "tags": "01001011111001110110111010011010100000000111001001101010000100000110111021211212122221222112111221122222221111111222111112112112121212122222121111111111111111111111", "positions_angstrom": [[6.782, 2.084, 7.58], [4.787, 6.337, 9.67], [2.41, 1.189, 8.378], [6.141, 0.869, 5.341], [0.604, 8.558, 16.104], [6.708, 7.78, 6.609], [4.81, 7.478, 12.047], [10.346, 2.004, 10.982], [10.378, 4.932, 9.867], [4.688, 0.853, 13.605], [7.14, 8.271, 14.436], [4.824, 8.987, 5.462], [7.979, 6.825, 7.027], [5.538, 0.176, 12.364], [4.045, 3.79, 10.206], [10.046, 3.361, 10.184], [10.348, 5.186, 8.262], [2.353, 0.459, 9.798], [5.455, 7.493, 10.559], [9.706, 1.882, 7.983], [1.312, 1.254, 10.793], [6.462, 5.982, 13.363], [9.011, 5.72, 10.345], [5.014, 4.557, 7.778], [5.169, -0.001, 10.813], [10.426, 5.354, 6.647], [1.465, 5.712, 6.195], [10.132, 8.258, 12.261], [2.054, 9.403, 9.466], [2.702, 5.34, 8.473], [1.536, 9.611, 15.26], [10.083, 3.88, 6.091], [10.277, 2.302, 12.556], [9.359, 0.531, 8.817], [7.016, 2.098, 5.968], [4.957, 0.007, 6.069], [5.346, 5.989, 5.519], [6.513, 0.741, 8.438], [1.21, 9.049, 8.101], [5.143, 7.518, 6.129], [9.977, 2.309, 6.437], [7.06, 7.328, 10.586], [9.57, 8.271, 10.704], [1.123, 7.761, 12.51], [9.336, 6.486, 6.152], [7.905, 10.429, 8.456], [3.647, 0.515, 10.704], [2.366, 6.455, 7.346], [0.948, 1.643, 6.102], [5.233, 9.042, 10.126], [6.067, 1.032, 9.95], [7.331, 5.355, 7.216], [1.735, 7.366, 16.053], [8.602, 1.874, 5.628], [0.041, 3.931, 17.093], [1.222, 7.476, 7.891], [6.362, 3.542, 5.568], [3.753, 7.246, 6.992], [2.174, 0.802, 6.782], [4.863, 6.426, 13.278], [5.979, 4.816, 6.497], [10.334, 9.829, 8.376], [5.356, 10.391, 7.666], [4.13, 4.898, 9.094], [1.809, 9.721, 6.754], [3.793, 5.252, 12.907], [7.742, 6.886, 13.933], [3.577, 0.885, 5.961], [9.329, 0.908, 10.381], [1.074, 1.756, 14.892], [8.542, 7.242, 9.963], [8.545, 7.534, 8.347], [7.116, 5.531, 21.567], [8.84, 4.168, 19.089], [1.864, 6.65, 21.863], [5.425, 6.901, 19.703], [1.769, 4.114, 19.214], [8.866, 1.399, 21.864], [9.099, 9.389, 19.479], [7.114, 8.058, 21.374], [9.002, 7.156, 12.905], [3.614, 4.067, 22.963], [3.606, 2.81, 21.38], [5.364, 8.023, 23.326], [1.864, 1.402, 21.865], [0.549, 9.281, 17.594], [5.366, 6.649, 21.858], [3.613, 9.316, 22.961], [1.867, 5.216, 23.393], [7.254, 7.447, 17.44], [3.383, 9.571, 17.583], [0.111, 8.057, 21.377], [7.274, 8.394, 19.317], [10.098, 2.194, 15.982], [3.605, 3.012, 19.245], [5.367, 5.215, 23.387], [0.112, 2.808, 21.382], [3.778, 4.4, 17.629], [1.886, 0.312, 18.274], [5.365, 1.4, 21.863], [8.865, 2.772, 23.335], [1.862, 8.024, 23.333], [5.364, 10.464, 23.39], [1.865, 10.466, 23.391], [3.614, 0.285, 21.571], [7.114, 2.807, 21.379], [5.346, 4.199, 19.566], [5.312, 5.638, 18.131], [7.046, 3.039, 19.2], [0.007, 3.043, 19.23], [3.613, 8.249, 19.262], [4.373, 7.17, 14.631], [8.718, 3.164, 14.936], [0.114, 9.312, 22.962], [7.115, 9.312, 22.96], [8.865, 10.462, 23.391], [0.03, 6.652, 17.833], [3.532, 1.554, 17.835], [5.511, 9.571, 16.221], [5.313, 0.339, 17.943], [8.791, 6.923, 19.71], [7.115, 0.282, 21.573], [7.635, 9.173, 16.111], [3.678, 8.715, 15.651], [8.864, 8.021, 23.329], [0.103, 8.094, 19.318], [1.856, 1.679, 19.775], [7.116, 4.066, 22.96], [1.907, 9.441, 19.697], [8.864, 5.215, 23.389], [8.453, 5.839, 14.967], [0.115, 4.064, 22.966], [0.144, 1.442, 17.861], [5.364, 2.775, 23.331], [8.656, 0.643, 16.102], [0.115, 0.281, 21.572], [0.117, 5.53, 21.573], [1.863, 2.774, 23.336], [8.867, 6.648, 21.86], [3.606, 8.06, 21.377], [6.872, 4.593, 17.48], [3.614, 5.533, 21.572], [5.356, 1.642, 19.72], [1.969, 6.872, 19.59], [3.507, 1.854, 13.048], [1.033, 5.276, 10.908], [7.145, 2.092, 15.624], [1.93, 5.604, 17.54], [1.499, 0.381, 13.371], [7.259, 9.99, 17.997], [8.766, 1.749, 19.705], [3.782, 3.491, 12.032], [3.894, 7.046, 17.565], [9.582, 4.423, 13.225], [9.541, 8.363, 15.788], [6.626, 1.962, 17.537], [10.196, 9.788, 12.873], [8.938, 0.416, 18.285], [5.684, 1.541, 14.614], [3.729, 10.121, 14.178], [0.766, 4.973, 13.808], [5.3, 9.407, 19.383], [8.746, 5.606, 17.26], [1.918, 6.031, 12.441]]}, "run_times": ["melt and quench of 2 cells with the learned potential PET-MAD, 64 runs (164 atoms): 2,116 to 5,305 s each on 4 vCPUs (AMD EPYC, Intel Xeon).", "r²SCAN relaxation, 128 runs (164 atoms): 418 to 20,547 s each on 16 vCPUs (AMD EPYC, Intel Xeon).", "HSE06 single point, 4 runs (164 atoms): 503 to 865 s each on 16 vCPUs (AMD EPYC, Intel Xeon)."]}